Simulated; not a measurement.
{"formula": "Mg8Rh2Ir", "space_group": "C2/m", "property": "electric field gradients and quadrupole couplings", "method": {"name": "r²SCAN", "program": "dft", "known_error": "These runs use's own PAW data, which differ from the ground state's."}, "notes": ["The gradients are for atoms at rest. Vzz is the tensor's principal value of largest size. A coupling is the size of eQVzz/h, for the isotope's tabulated quadrupole moment Q (Stone, IAEA, INDC(NDS)-0833, 2021). A site's number counts its element's sites in the structure's order.", "Spin–orbit coupling is left out, which can move the gradients at and beside Ir. In our tests it moved some heavy elements' by next to nothing, and Bi's in Bi₂Se₃ by over half."], "caution": "Some of these results are doubtful; see the notes after them.", "values": {"sites": {"Mg1": {"Vzz_1e21_V_per_m2": 1.71, "asymmetry": 0.44, "isotope": "25Mg", "quadrupole_coupling_size_MHz": 8.22, "highest_NQR_line_MHz": 2.38}, "Mg2": {"Vzz_1e21_V_per_m2": -1.12, "asymmetry": 0.26, "isotope": "25Mg", "quadrupole_coupling_size_MHz": 5.41, "highest_NQR_line_MHz": 1.6}, "Mg3": {"Vzz_1e21_V_per_m2": 1.53, "asymmetry": 0.41, "isotope": "25Mg", "quadrupole_coupling_size_MHz": 7.36, "highest_NQR_line_MHz": 2.14}, "Mg4": {"Vzz_1e21_V_per_m2": -1.43, "asymmetry": 0.08, "isotope": "25Mg", "quadrupole_coupling_size_MHz": 6.87, "highest_NQR_line_MHz": 2.06}, "Rh": {"Vzz_1e21_V_per_m2": -1.45, "asymmetry": 0.27}, "Ir": {"Vzz_1e21_V_per_m2": -10.5, "asymmetry": 0.24, "Vzz_axis": "at 50° to its shortest bond (to Mg)", "isotope": "191Ir", "quadrupole_coupling_size_MHz": 207, "highest_NQR_line_MHz": 104}}}, "structure": {"cell": {"a": 13.839, "b": 4.454, "c": 6.948, "beta": 118.31}, "sites": [["Mg", "4i", 0.1202, 0, 0.4427], ["Mg", "4i", 0.172, 0, 0.9097], ["Mg", "4i", 0.3532, 0, 0.8007], ["Mg", "4i", 0.4667, 0, 0.2746], ["Rh", "4i", 0.2886, 0, 0.3439], ["Ir", "2a", 0, 0, 0]], "relaxed_in": "r²SCAN", "starting_structure": "a calculated one from the Alexandria database"}, "ground_state": {"method": "r²SCAN", "program": "dft", "energy_above_hull_meV_per_atom": 30, "magnetic_order": "none"}, "notes_on_the_results": {"notes": ["At Ir, a coarser mesh of k-points changes the gradient by 7%.", "By Löwdin's projections in the DFT code, Ir's d orbitals hold 8.74 electrons, and dxy + dx²−y² − (dxz + dyz)/2 − dz² is +0.01, with z along the axis of Vzz. These counts move charge from anions to cations, so they compare only between sites with like neighbours, and to about 0.03 electron. A positive imbalance makes Vzz more positive, but uneven p orbitals, which aren't counted, often outweigh it.", "The gradient at Ir is less sure than the known error says.", "At Mg1, Mg2, Mg3, Mg4 and Rh, a coarser mesh of k-points may change the gradient by up to a quarter, or by 0.04 × 10²¹ V/m² where it is small."]}, "run_times": {"this_property": ["r²SCAN single point with electric field gradients (11 atoms, 1,125 k-points): 90 s on 4 vCPUs (Intel Xeon).", "r²SCAN single point with electric field gradients on a coarser k-mesh as a check (11 atoms, 480 k-points): 30 s on 4 vCPUs (Intel Xeon).", "r²SCAN single point (11 atoms, 480 k-points): 15 s on 16 vCPUs (AMD EPYC).", "Together these used 12 vCPU-minutes."]}}